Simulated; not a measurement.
{"formula": "CuInCrTe3", "space_group": "P2_1/m", "property": "magnetic ground state among collinear orders", "method": {"name": "r²SCAN+rVV10", "program": "dft", "known_error": "On metals of V to Ni other than oxides and halides in our tests, it told rightly whether a magnet has a net moment or is an antiferromagnet in 82 of 96, made strong magnets' net moments 14% too large on average, and gave moments to 13 of 22 that have no magnetic order. Its competing phases and elements may have used any of our builds. Put on one zero, their energies agreed within 0.13 meV per atom in nine of ten, but about one magnetic run in fifty ended in another state."}, "notes": ["The moments are spins alone, and a site's is that within a sphere whose radius is about 0.4 of its atom's shortest bond.", "A label such as Te1 counts that element's sites, in the structure's order.", "The values with spin–orbit coupling rest on a further run, with no atom moved and the spins started along c. All the others leave it out.", "Plain r²SCAN's moments in the antiferromagnetic metals that we tested were about right where the measured ones are large, but 1 to 2 μB too high where those are about 2 μB or less. Plain r²SCAN also gives moments, small or large, to many metals that have no magnetic order."], "caution": "Some of these results are doubtful; see the notes after them.", "structure": {"cell": {"a": 8.3, "b": 4.013, "c": 9.525, "beta": 106.71}, "sites": [["Cu", "2e", 0.0732, 0.25, 0.0781], ["In", "2e", 0.2057, 0.25, 0.7507], ["Cr", "2e", 0.6781, 0.25, 0.6586], ["Te", "2e", 0.1009, 0.25, 0.3609], ["Te", "2e", 0.5542, 0.25, 0.359], ["Te", "2e", 0.7454, 0.25, 0.9621]], "relaxed_in": "r²SCAN+rVV10", "starting_structure": "a calculated one from the Alexandria database"}, "values": {"magnetic_order": "antiferromagnetic", "kind_of_order_is_decided_in_this_method": true, "net_moment_μB_per_formula_unit": 0.0, "site_moments_μB": {"Cr": [3.22, -3.22], "Te1": [0.09, -0.09], "Te2": [0.17, -0.17], "Te3": [0.05, -0.05]}, "with_spin_orbit": {"sizes_of_spin_moments_μB": {"Cr": 3.23, "Te": {"from": 0.05, "to": 0.16}}}, "without_it_on_the_same_k_points": {"sizes_of_spin_moments_μB": {"Cr": 3.22, "Te": {"from": 0.06, "to": 0.17}}}, "list_of_orders": [{"order": "the ground state's order (spins opposed in none of the Cr–Cr pairs at 4.00 Å, none at 4.08 Å, all at 7.21 Å and none at 7.37 Å)", "energy_meV_per_magnetic_atom": -32}, {"order": "spins opposed in none of the Cr–Cr pairs at 4.00 Å, none at 4.08 Å, all at 7.21 Å and all at 7.37 Å", "energy_meV_per_magnetic_atom": -27}, {"order": "spins opposed in none of the Cr–Cr pairs at 4.00 Å, none at 4.08 Å, none at 7.21 Å and all at 7.37 Å", "energy_meV_per_magnetic_atom": -10.7}, {"order": "parallel spins", "energy_meV_per_magnetic_atom": 0}, {"order": "spins opposed in all of the Cr–Cr pairs at 4.00 Å, half at 4.08 Å, half at 7.21 Å and half at 7.37 Å", "energy_meV_per_magnetic_atom": 59}]}, "ground_state": {"method": "r²SCAN+rVV10", "program": "dft", "energy_above_hull_meV_per_atom": 93}, "notes_on_the_results": {"notes": ["By their coarse meshes of k-points, the list's energies can be several meV off.", "The crystal's relaxation moved far from the starting structure.", "Spins are parallel out to 7.00 Å, and opposed in all of the Cr–Cr pairs at 7.14 Å and in none at 7.41 Å. The spins form alternating (1 0 −1) layers, 7.1 Å apart.", "This is the lowest state found from 14 collinear starts. The list's distances and energies, per Cr, are from rougher runs with fewer k-points, on the structure relaxed from parallel spins. With the two compared states relaxed and with the full k-points, this state lies 33 meV per Cr below parallel spins. The list leaves out further states, from +17.7 up."]}}